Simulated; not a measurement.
{"formula": "Y2Zn5Ga", "space_group": "Cmcm", "property": "orbital make-up of the electronic states", "method": {"name": "r²SCAN, with Löwdin's projections of the states", "program": "our DFT code", "known_error": "In our tests on 61 crystals, our DFT code and VASP agreed within 0.05 eV on a centre and 1 point on a share nine times in ten, but another choice of orbitals often changes a share by 10 to 60% of itself, and typically moves a centre by 0.1 eV, or by 0.3 for an early metal's d and 0.7 for a metal's p."}, "notes": ["Our DFT code projects the states on free atoms' orbitals, made orthogonal by Löwdin's method, and our own script averages over energy, so counts and shares are approximate.", "A shell's centre is the mean energy of the middle 80% of its filled states, over all its element's atoms, and its marks are the means around their 10% and 90% points. Its count includes its share of the bonds, so a formally empty shell has one too.", "In our tests against measurement (in arXiv:1505.05245 and arXiv:2007.11150), r²SCAN put the d states of Zn and Cd 1.6 to 3.2 eV too high.", "Energies are from the Fermi level, and states are counted down to −17 eV. A shell may have gaps between its marks, so its centre is a mean and needn't be a level. Weight in a distant band can pull a mark far out, and the centre too.", "Densities of states are of both spins, and are converged to about 5%, except beside narrow peaks and in dips. Those at the Fermi level are averaged over about 0.1 eV, so beside a steep edge they take in its tail.", "The rest of the states lies in shells that aren't named, such as most elements' outer s, or in no orbital, as between the atoms. Most metals' empty p shells aren't projected on, so their neighbours' counts and shares take in part of that weight.", "The d shell of Y is wide enough to take in part of the neighbours' states, so its weight in the filled states and at the Fermi level can be too high."], "structure": {"cell": {"a": 4.281, "b": 15.768, "c": 8.767}, "sites": [["Y", "4a", 0, 0, 0], ["Y", "4c", 0, 0.1998, 0.25], ["Zn", "4c", 0, 0.399, 0.25], ["Zn", "8f", 0, 0.1875, 0.6074], ["Zn", "8f", 0, 0.351, 0.5215], ["Ga", "4c", 0, 0.5545, 0.25]], "relaxed_in": "r²SCAN", "starting_structure": "a calculated one from the Alexandria database"}, "values": {"filled_shells": {"Y 4d": {"electrons_per_atom": 2.5, "centre_eV": -2.0, "lower_mark_eV": -6.4, "upper_mark_eV": -0.2}, "Zn 3d": {"electrons_per_atom": 9.9, "centre_eV": -7.39, "lower_mark_eV": -7.9, "upper_mark_eV": -6.9}, "Ga 4s": {"electrons_per_atom": 1.3, "centre_eV": -6.45, "lower_mark_eV": -8.3, "upper_mark_eV": -2.8}, "Ga 4p": {"electrons_per_atom": 3.1, "centre_eV": -2.02, "lower_mark_eV": -5.4, "upper_mark_eV": -0.4}}, "states_at_the_fermi_level_per_eV_per_atom": 0.45, "mean_states_per_eV_per_atom_in_ranges_from_the_fermi_level": {"−1.5 to 0 eV": 0.55, "−0.3 to 0 eV": 0.54, "0 to 0.3 eV": 0.42, "0 to 1.5 eV": 0.31}, "shares_at_the_fermi_level_percent": {"Y 4d": 50, "Ga 4p": 15, "Zn 3d": 1, "the rest": 33}, "states_at_the_fermi_level_per_eV_per_atom_of_its_element": {"Y 4d": 0.91, "Zn 3d": 0.01, "Ga 4s": 0.017, "Ga 4p": 0.53}}, "ground_state": {"method": "r²SCAN", "program": "our DFT code", "energy_above_hull_meV_per_atom": 9, "magnetic_order": "none"}, "notes_on_the_results": {"notes": ["Within 1.5 eV of the Fermi level the density of states, per eV and atom and averaged over about 0.1 eV, is highest (0.63) at −0.80 eV. It stays above half of that from −1.78 to +0.42 eV, which reaches beyond those 1.5 eV. Within 1.5 eV of the Fermi level it is lowest (0.19) at +1.05 eV."]}, "run_times": {"this_property": ["Our DFT code, r²SCAN single point with density of states (16 atoms, 324 k-points, 2,048-point k-mesh for the density of states): 87 s on 16 vCPUs (AMD EPYC)."]}}